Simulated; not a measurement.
{"formula": "Ag2SbPS4", "space_group": "Cm", "property": "relaxed structure and formation energy", "method": {"name": "r²SCAN", "program": "dft", "known_error": "On compounds other than oxides and halides in our tests, it missed measured formation enthalpies by 0.06 eV per atom and volumes by 1.6% on average. Its competing phases and elements may have used any of our builds. Put on one zero, their energies agreed within 0.13 meV per atom in nine of ten, but about one magnetic run in fifty ended in another state."}, "notes": ["DFT took every step of the relaxation. No distortion of lower symmetry was looked for, except any that an order of spins or orbitals brings, so the crystal may be unstable against one.", "The values with spin–orbit coupling rest on a further run, with no atom moved. All the others leave it out.", "The hull is built from a list of measured and predicted phases of these elements, in the same method. Most of those were relaxed by a learned potential and then loosely by DFT, which in a few left the potential's cell as it was.", "In our tests the cohesive energies of 22 transition metals missed by 0.4 eV per atom on average, and a compound carries its elements' errors in proportion.", "A label such as Ag1 counts that element's sites, in the structure's order.", "Our list of phases has no other structure of this formula, so none was compared.", "r²SCAN puts Cu's and Ag's filled d levels too high, so such a compound's gap is typically 0.6 to 1.1 eV too narrow, and can close."], "caution": "Some of these results are doubtful; see the notes after them.", "values": {"formation_energy_eV_per_atom": -0.194, "energy_above_hull_meV_per_atom": 71, "cohesive_energy_eV_per_atom": 3.13, "band_gap_eV": 1.4, "gap_is_direct": false, "least_direct_gap_eV": 1.48, "density_g_per_cm3": 4.43, "volume_Å3_per_atom": 23.26, "magnetic_order": "none", "formation_energy_with_spin_orbit_eV_per_atom": -0.19, "band_gap_with_spin_orbit_eV": 1.36, "least_direct_gap_with_spin_orbit_eV": 1.45, "dimensions_of_bonding": 3, "is_polar": true, "nearest_neighbours_Å": {"P–S": 2.09, "Ag–P": 2.39, "Ag–S": 2.39, "Sb–S": 2.48}, "neighbours": {"Ag1": "4 S (1 at 2.39, 1 at 2.53 and 2 at 2.80 Å) and 2 Ag at 3.18 Å [AgS₄, with angles of 87, 88, 116 and 146°]", "Ag2": "1 P at 2.39 Å and 3 S (1 at 2.51 and 2 at 2.65 Å) [AgPS₃, with angles of 91, 98, 109 and 149°]", "Ag3": "4 S (3 at 2.48 to 2.71 and 1 at 3.29 Å) and 2 Ag at 2.95 and 3.18 Å [AgS₄, with angles of 77 to 147°; 2 more S at 3.88 to 3.98 Å]", "Sb": "5 S (4 at 2.48 to 2.82 and 1 at 3.33 Å) [1 more S at 3.59 Å]", "P1": "3 S (1 at 2.09 and 2 at 2.14 Å)", "P2": "3 S (2 at 2.09 and 1 at 2.11 Å) and 1 Ag at 2.39 Å", "S1": "1 P at 2.09 Å and 3 Ag (1 at 2.39 and 2 at 3.29 Å)", "S2": "1 P at 2.11 Å, 2 Ag at 2.52 Å and 2 Sb at 3.33 Å", "S3 and S4": "2 Sb at 2.48 to 2.50 Å and 1 Ag at 2.51 to 2.53 Å", "S5 and S6": "1 P at 2.09 to 2.14 Å, 2 Ag at 2.48 to 2.80 Å and 1 Sb at 2.80 to 2.82 Å"}, "shortest_distances_of_other_pairs_Å": {"Sb–Sb": 3.58, "Ag–Sb": 3.83}, "lowest_mixture_of_other_formulas": [{"formula": "Ag3PS4", "space_group": "Pmn2_1", "share_of_atoms": 0.621, "formation_energy_eV_per_atom": -0.266, "structure_is_from": "the Materials Project"}, {"formula": "Sb2S3", "space_group": "Pnma", "share_of_atoms": 0.302, "formation_energy_eV_per_atom": -0.304, "structure_is_from": "the Materials Project"}, {"formula": "Ag3P11", "space_group": "Cm", "share_of_atoms": 0.06, "formation_energy_eV_per_atom": -0.06, "structure_is_from": "the Materials Project"}, {"formula": "AgSbS2", "space_group": "C2/c", "share_of_atoms": 0.017, "formation_energy_eV_per_atom": -0.264, "structure_is_from": "the Materials Project"}], "energy_above_that_mixture_meV_per_atom": 71, "lower_form_from_a_second_start": {"space_group": "Cm", "cell": {"a": 11.394, "b": 7.473, "c": 9.272, "beta": 110.92}, "sites": [["Ag", "2a", 0, 0, 0], ["Ag", "2a", 0.5973, 0, 0.2758], ["Ag", "4b", 0.2931, 0.3057, 0.1359], ["Sb", "4b", 0.44, 0.2615, 0.6222], ["P", "2a", 0.1362, 0, 0.4052], ["P", "2a", 0.4974, 0, 0.9946], ["S", "2a", 0.2034, 0, 0.2184], ["S", "2a", 0.6472, 0, 0.9146], ["S", "2a", 0.7759, 0, 0.541], ["S", "2a", 1.0924, 0, 0.7445], ["S", "4b", 0.3822, 0.2186, 0.8892], ["S", "4b", 0.5037, 0.285, 0.3581]]}}, "structure": {"cell": {"a": 11.974, "b": 7.277, "c": 9.478, "beta": 115.66}, "sites": [["Ag", "2a", 0, 0, 0], ["Ag", "2a", 0.5009, 0, 0.2618], ["Ag", "4b", 0.2141, 0.2974, 0.0863], ["Sb", "4b", 0.342, 0.2543, 0.6052], ["P", "2a", 0.0246, 0, 0.4116], ["P", "2a", 0.4226, 0, 0.9829], ["S", "2a", 0.1238, 0, 0.2771], ["S", "2a", 0.5519, 0, 0.8869], ["S", "2a", 0.6827, 0, 0.5262], ["S", "2a", 0.9996, 0, 0.7329], ["S", "4b", 0.3139, 0.2325, 0.8827], ["S", "4b", 0.3964, 0.2749, 0.3448]], "relaxed_in": "r²SCAN", "before_relaxation": {"source": "a calculated one from the Alexandria database", "space_group": "Cm", "cell": {"a": 12.465, "b": 7.371, "c": 9.539, "beta": 117.83}, "sites": [["Ag", "2a", 0, 0, 0], ["Ag", "2a", 0.4876, 0, 0.2622], ["Ag", "4b", 0.2106, 0.2965, 0.0574], ["Sb", "4b", 0.3348, 0.2541, 0.5941], ["P", "2a", 0.0087, 0, 0.4084], ["P", "2a", 0.4198, 0, 0.9787], ["S", "2a", 0.1112, 0, 0.2869], ["S", "2a", 0.5398, 0, 0.8768], ["S", "2a", 0.6796, 0, 0.5202], ["S", "2a", 0.9917, 0, 0.7294], ["S", "4b", 0.313, 0.231, 0.8728], ["S", "4b", 0.3832, 0.2744, 0.3316]]}}, "notes_on_the_results": {"notes": ["Through its 4 S, Ag1 shares edges with 2 Sb, and corners with 4 Ag (Ag–S–Ag 66 to 97°) and 3 P. Through its 3 S, Ag2 shares corners with 2 Ag (Ag–S–Ag 95°), 4 Sb and 2 P. Through its 4 S, Ag3 shares corners with 5 Ag (Ag–S–Ag 66 to 97°), 4 Sb and 4 P. Through its 5 S, Sb shares edges with 1 Ag, 1 Sb and 1 P, and corners with 6 Ag, 1 Sb (Sb–S–Sb 68°) and 1 P. Through its 3 S, P1 shares corners with 7 Ag and 2 Sb. Through its 3 S, P2 shares edges with 2 Sb, and corners with 6 Ag.", "Started from a learned potential's guess instead, DFT relaxes the crystal into another form, with space group Cm and 23.04 Å³ per atom, which is 4 meV per atom lower.", "Neighbours in that form: Ag1 has 4 S (1 at 2.47, 2 at 2.51 and 1 at 2.92 Å) [AgS₄, with angles of 88, 99, 114 and 123°]. Ag2 has 1 P at 2.44 Å, 3 S (1 at 2.57 and 2 at 2.62 Å) and 2 Ag at 3.29 Å [AgPS₃, with angles of 89, 103, 109 and 158°]. Ag3 has 4 S at 2.55 to 2.89 Å and 3 Ag (1 at 2.90, 1 at 3.29 and 1 at 3.37 Å) [AgS₄, with angles of 79 to 146°]. Sb has 4 S (1 at 2.46, 1 at 2.50 and 2 at 2.80 Å, the nearest two 87° apart) [SbS₄, with angles of 87 to 177°]. P1 has 3 S (1 at 2.13 and 2 at 2.14 Å). P2 has 3 S (1 at 2.09 and 2 at 2.10 Å) and 1 Ag at 2.44 Å. S1 has 1 P at 2.13 Å and 3 Ag (1 at 2.47 and 2 at 2.72 Å). S2 has 1 P at 2.09 Å and 2 Ag at 2.58 Å. S3 has 2 Sb at 2.50 Å and 1 Ag at 2.57 Å. S4 has 2 Sb at 2.46 Å (93° apart) and 1 Ag at 2.92 Å. S5 has 1 P at 2.10 Å, 2 Ag at 2.51 and 2.89 Å and 1 Sb at 2.80 Å. S6 has 1 P at 2.14 Å, 2 Ag at 2.55 and 2.62 Å and 1 Sb at 2.80 Å. The shortest Sb–Sb distance is 3.56 Å and Ag–Sb 3.77 Å.", "The other values and the later notes are of the crystal, and not of that form.", "The formation energy is relative to fcc Ag, rhombohedral Sb, black P (measured enthalpies usually start from red P or else from white P, which lies higher) and orthorhombic S₈.", "No moments survive from a start with parallel spins.", "The band gap is indirect, from a point near k = (1, 0.2, 0) to a point near k = (0.92, 0, −0.65). At their nearest, the two edges' k-points lie 0.30 Å⁻¹ apart. The least direct gap lies at the zone-boundary point k = (1, 0, 0). Here k is in the reciprocal axes of the conventional cell."]}, "run_times": {"relaxation_and_ground_state": ["The learned potential PET-MAD, first guess at the structure, which DFT may not use (16 atoms): 16 s on 4 vCPUs (AMD EPYC).", "r²SCAN single point, 3 runs (16 atoms): from 9 s (18 k-points) to 25 s (30 k-points, spin-polarised) on 4 vCPUs (AMD EPYC), summing to 56 s.", "r²SCAN single point, 2 runs (16 atoms): 10 s (100 k-points) and 14 s (128 k-points) on 16 vCPUs (AMD EPYC).", "r²SCAN relaxation, 2 runs (16 atoms): 19 s (30 k-points, 9 steps) and 20 s (48 k-points, 8 steps) on 16 vCPUs (AMD EPYC).", "r²SCAN relaxation (16 atoms, 18 k-points, 9 steps): 32 s on 4 vCPUs (AMD EPYC).", "r²SCAN single point with band energies, 3 runs (16 atoms, 30 k-points): from 12 s (bands at 30 k-points) to 16 s (bands at 60 k-points) on 16 vCPUs (AMD EPYC), summing to 43 s.", "r²SCAN single point with band energies (16 atoms, 30 k-points, bands at 15 k-points): 25 s on 4 vCPUs (AMD EPYC).", "r²SCAN+SOC single point with band energies (16 atoms, 18 k-points, bands at 12 k-points): 19 s on 16 vCPUs (AMD EPYC).", "Together these used 42 vCPU-minutes."]}}